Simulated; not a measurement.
{"formula": "Rh2Pt6Sn", "space_group": "P4_2/mnm", "property": "relaxed structure and formation energy", "method": {"name": "r²SCAN", "program": "our DFT code", "known_error": "On alloys and other crystals with few anions or none in our tests, it missed measured formation enthalpies by 0.05 eV per atom and volumes by 1.5% on average. Its competing phases and elements may have used any of our builds. Put on one zero, their energies agreed within 0.13 meV per atom in nine of ten, but about one magnetic run in fifty ended in another state."}, "notes": ["A learned potential took the relaxation's first steps, and DFT finished it. No distortion of lower symmetry was looked for, except any that an order of spins or orbitals brings, so the crystal may be unstable against one.", "The values with spin–orbit coupling rest on a further run, with no atom moved. All the others leave it out. In our tests on six compounds, our DFT code and VASP differed by 0.01 eV per atom on average in the coupling's effect on the formation energy.", "The hull is built from a list of measured and predicted phases of these elements, in the same method. Most of those were relaxed by a learned potential and then loosely by DFT, which in a few left the potential's cell as it was.", "In our tests the cohesive energies of 22 transition metals missed by 0.4 eV per atom on average, and a compound carries its elements' errors in proportion.", "The states at the Fermi level are averaged over about 0.1 eV.", "A label such as Pt1 counts that element's sites, in the structure's order.", "The formation energy is relative to fcc Rh, fcc Pt and grey Sn.", "Our list of phases has no other structure of this formula, so none was compared.", "r²SCAN puts grey tin, the reference for Sn, about 0.1 eV per atom too far below white tin, the metal (against the real difference in Mehl et al., arXiv:2010.07168). So a metal's formation energy can be about 0.1 eV too high for each Sn atom, as our fit to measured intermetallics also finds, with a wide scatter. That changes its energy above the hull only where elemental Sn is a competing phase."], "structure": {"cell": {"a": 8.372, "c": 3.938}, "sites": [["Rh", "4f", 0.3364, 0.3364, 0], ["Pt", "4g", 0.3315, 0.6685, 0], ["Pt", "8i", 0.0022, 0.3322, 0], ["Sn", "2a", 0, 0, 0]], "relaxed_in": "r²SCAN", "before_relaxation": {"source": "a calculated one from the Alexandria database", "space_group": "P4_2/mnm", "cell": {"a": 8.427, "c": 3.988}, "sites": [["Rh", "4f", 0.3368, 0.3368, 0], ["Pt", "4g", 0.3307, 0.6693, 0], ["Pt", "8i", 0.0023, 0.3325, 0], ["Sn", "2a", 0, 0, 0]]}}, "values": {"formation_energy_eV_per_atom": -0.165, "energy_above_hull_meV_per_atom": 25, "cohesive_energy_eV_per_atom": 5.52, "band_gap_eV": 0.0, "states_at_fermi_level_per_eV_per_atom": 0.96, "unenhanced_sommerfeld_coefficient_mJ_per_K2_per_mol_of_atoms": 2.27, "density_g_per_cm3": 17.99, "volume_Å3_per_atom": 15.34, "magnetic_order": "none", "formation_energy_with_spin_orbit_eV_per_atom": -0.15, "band_gap_with_spin_orbit_eV": 0.0, "states_at_fermi_level_with_spin_orbit_per_eV_per_atom": 1.05, "dimensions_of_bonding": 3, "is_polar": false, "nearest_neighbours_Å": {"Rh–Sn": 2.76, "Pt–Pt": 2.77}, "neighbours": {"Rh": "2 Sn at 2.76 Å and 10 Pt (2 at 2.78, 4 at 2.79 and 4 at 2.80 Å) [cuboctahedron]", "Pt1": "6 Pt (4 at 2.77 and 2 at 2.79 Å), 4 Rh (2 at 2.78 and 2 at 2.80 Å) and 2 Sn at 2.80 Å [cuboctahedron]", "Pt2": "8 Pt at 2.77 to 2.81 Å, 1 Sn at 2.78 Å and 3 Rh (2 at 2.79 and 1 at 2.80 Å) [cuboctahedron]", "Sn": "4 Rh at 2.76 Å and 8 Pt (4 at 2.78 and 4 at 2.80 Å) [cuboctahedron]"}, "shortest_distances_of_other_pairs_Å": {"Rh–Rh": 3.87, "Sn–Sn": 3.94}, "lowest_mixture_of_other_formulas": [{"formula": "RhPt2", "space_group": "Immm", "share_of_atoms": 0.556, "formation_energy_eV_per_atom": -0.028, "structure_is_from": "Alexandria"}, {"formula": "RhPt5Sn2", "space_group": "Pbam", "share_of_atoms": 0.296, "formation_energy_eV_per_atom": -0.394, "structure_is_from": "OQMD"}, {"formula": "Pt3Sn", "space_group": "Pm-3m", "share_of_atoms": 0.148, "formation_energy_eV_per_atom": -0.393, "structure_is_from": "the Materials Project"}], "energy_above_that_mixture_meV_per_atom": 25}, "notes_on_the_results": {"notes": ["The relaxed crystal is itself among the listed phases, one from Alexandria.", "No lower state came from starting with parallel or opposed spins."]}, "run_times": {"relaxation_and_ground_state": ["The learned potential PET-MAD, first guess at the structure, which DFT may not use (18 atoms): 13 s on 4 vCPUs (AMD EPYC).", "Our DFT code, r²SCAN single point, 10 runs (18 atoms): from 15 s (108 k-points, light settings) to 67 s (108 k-points, spin-polarised, light settings) on 4 vCPUs (Intel Xeon), summing to 6.2 min.", "Our DFT code, r²SCAN single point, 9 runs: from 13 s (18 atoms, 108 k-points, spin-polarised, light settings) to 82 s (36 atoms, 81 k-points, spin-polarised, light settings) on 16 vCPUs, summing to 5.7 min.", "Our DFT code, r²SCAN relaxation (18 atoms, 160 k-points, 4 steps): 22 s on 16 vCPUs (Intel Xeon).", "Our DFT code, r²SCAN single point with band energies (18 atoms, 160 k-points, bands at 103 k-points): 18 s on 16 vCPUs (Intel Xeon).", "Our DFT code, r²SCAN single point with density of states (18 atoms, 64 k-points, 512-point k-mesh for the density of states): 15 s on 16 vCPUs (Intel Xeon).", "Our DFT code, r²SCAN+SOC single point with density of states (18 atoms, 64 k-points, 512-point k-mesh for the density of states): 74 s on 16 vCPUs (Intel Xeon).", "Together these used 2.5 vCPU-hours."]}}